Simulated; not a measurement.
{"material": "amorphous Ta₅₆Ti₃₇Nb₇ oxide", "nominal_atomic_percent": {"Nb": 2.11, "O": 69.83, "Ta": 16.89, "Ti": 11.16}, "how_its_cells_were_made": "The learned potential PET-MAD-S 1.6 cooled 6 melts of about 98 atoms (starting temperature 3600 to 4500 K) at 79 to 99 K/ps, with its pressure corrected to DFT's, to 45% of their starting temperature, and then to 300 K in a few ps. VASP, in r²SCAN+rVV10 without spin, then relaxed each glass's atoms and volume at 0 K. Springs kept the hot anions from pairing. So fast a quench leaves more disorder than a real glass has, and the composition may really crystallise or unmix.", "cell": "Number 3 of 6. One cell's values scatter about the glass's.", "atoms_in_the_cell": {"Nb": 2, "O": 67, "Ta": 16, "Ti": 11}, "structure": {"method": "A learned potential's quench, last relaxed in r²SCAN+rVV10 by our DFT code.", "cubic_cell_side_angstrom": 10.791, "positions_angstrom": {"Nb": [[9.76, 5.33, 4.05], [3.55, 9.58, 2.5]], "O": [[8.92, 6.87, 4.82], [0.5, 9.32, 8.51], [7.43, 5.7, 9.67], [9.15, 7.2, 7.76], [10.3, 4.16, 2.55], [8.07, 2.64, 9.98], [5.73, 3.25, 10.26], [10.2, 9.35, 3.04], [2.05, 9.59, 3.69], [5.08, 2.87, 2.39], [5.17, 7.01, 10.74], [9.69, 1.09, 4.16], [5.52, 10.38, 9.46], [0.61, 3.47, 10.77], [7.04, 6.19, 6.57], [8.24, 4.1, 7.86], [7.03, 8.77, 4.86], [0.06, 8.73, 5.73], [6.83, 1.4, 4.72], [1.7, 6.9, 6.92], [8.02, 10.37, 9.66], [2.24, 7.05, 9.88], [9.95, 5.79, 10.4], [2.3, 2.67, 1.65], [5.44, 9.33, 1.49], [1.72, 5.85, 1.43], [2.91, 4.18, 3.61], [5.48, 10.67, 6.67], [6.36, 8.5, 7.35], [4.14, 6.62, 2.4], [2.65, 0.78, 7.56], [8.1, 7.92, 0.21], [3.24, 9.36, 8.87], [0.38, 5.21, 5.15], [5.47, 4.9, 4.44], [2.94, 2.1, 9.96], [2.14, 10.79, 10.46], [2.85, 8.57, 0.97], [0.7, 0.66, 1.91], [7.92, 9.71, 1.92], [10.77, 4.91, 7.93], [6.99, 7.23, 2.44], [6.41, 1.01, 0.79], [0.09, 8.73, 0.37], [8.57, 9.64, 6.95], [3.72, 4.76, 0.08], [4.81, 7.04, 5.58], [4.79, 2.14, 8.22], [7.0, 4.8, 1.36], [1.52, 3.1, 6.3], [9.89, 6.62, 2.23], [8.01, 2.43, 2.31], [3.26, 9.16, 6.09], [8.63, 3.98, 4.65], [3.68, 0.54, 2.28], [10.38, 1.11, 10.47], [1.86, 1.53, 3.99], [9.97, 1.01, 7.82], [2.29, 6.95, 4.3], [3.48, 5.04, 6.09], [4.83, 9.21, 3.91], [5.27, 4.68, 8.26], [6.25, 3.37, 6.46], [7.25, 1.35, 7.86], [2.52, 4.48, 8.44], [4.02, 1.9, 5.19], [0.76, 0.29, 5.75]], "Ta": [[8.02, 7.79, 6.23], [3.89, 3.66, 9.34], [3.36, 6.55, 0.6], [0.44, 0.06, 3.67], [1.3, 1.65, 0.37], [1.54, 5.0, 6.87], [9.14, 5.58, 8.67], [6.5, 2.94, 1.27], [6.87, 6.49, 0.49], [5.46, 5.19, 6.32], [9.53, 8.36, 1.55], [10.44, 10.12, 7.06], [1.76, 8.89, 9.92], [0.16, 4.96, 0.99], [6.76, 3.09, 8.54], [3.76, 5.75, 4.04]], "Ti": [[3.29, 2.43, 3.08], [3.59, 0.42, 8.99], [8.99, 1.16, 9.37], [6.62, 8.84, 2.99], [1.83, 8.13, 5.59], [8.3, 2.23, 4.06], [6.73, 10.2, 8.07], [5.02, 8.85, 5.82], [2.21, 1.57, 5.9], [6.67, 10.18, 0.34], [5.6, 1.65, 6.04]]}}, "density": {"method": "The volume that VASP's r²SCAN+rVV10 gave after the learned potential's quench.", "known_error": "It was 4% from the measured density (root mean square) in 45 oxide glasses and dense films.", "g_per_cm3": 6.18}, "thermal_conductivity": {"method": "Calculated by the harmonic theory of Allen and Feldman, in r²SCAN+rVV10 without spin, by our plane-wave PAW DFT code. That relaxed the cell's atoms again at its volume, to 0.003 eV/Å, and found its force constants by perturbation theory, at 500 eV and Γ. They were interpolated to 4×4×4 wavevectors, with the long-ranged forces of the Born charges. A mode's diffusivity sums its couplings to the others by the heat flux, and we gave that sum's delta function a Gaussian's standard deviation of 1.2 meV, which is four spacings of the lower half of the modes. The modes have Bose–Einstein statistics, and the structure is frozen at every temperature. Anharmonicity, the long free paths of sound waves, any electrons' heat and a film's interfaces are left out.", "known_error": "It usually reads low, and it failed its check on films. For about 55 bulk oxide glasses at room temperature, it gave a median 0.8 of the measured value, and 0.65 to 1.1 for eight in ten. About a quarter of those were measured as diffusivities, which we multiplied by our own heat capacities. For 19 oxide and nitride films the median was 0.8 too, but that range was 0.5 to 1.6, and it predicted the changes between one laboratory's films no better than assuming none. In–Zn and In–Ga–Zn oxides read 0.45 to 0.75, and no oxide of Hf or Zr could be checked. Other temperatures are nearly unchecked, and the cold values can be much lower still, as Si₃N₄'s was at 100 K.", "at_300_k_w_per_m_k": 0.801, "along_x_y_and_z_at_300_k_w_per_m_k": [0.803, 0.769, 0.83], "by_temperature_w_per_m_k": {"100 K": 0.402, "150 K": 0.554, "200 K": 0.663, "250 K": 0.742, "300 K": 0.801, "400 K": 0.877, "500 K": 0.922, "600 K": 0.95}}, "dielectric_response": {"method": "Perturbation theory in r²SCAN+rVV10 by our DFT code, on a shifted 2×2×2 mesh, with the ions' part from the harmonic modes at Γ. One soft mode can dominate that part in a cell.", "known_error": "These weren't themselves checked against measurements. In 356 oxide cells both constants were a median 2% above those of a method in VASP, whose static constant erred by about 25% against measured oxides. That one was 1.6 to 1.8 times too high for five of nine films with much La or Zr, and only 0.4 to 0.6 of the four highest measured constants, those of Nb₂O₅, SrTa₂O₆, LaLuO₃ and a bismuth borate.", "electronic_dielectric_constant": 4.71, "static_dielectric_constant": 23.0, "mean_born_charges_e": {"Nb": 5.71, "O": -2.59, "Ta": 6.68, "Ti": 5.05}}, "run_times": ["r²SCAN+rVV10 relaxation, perturbation theory with a field and Allen–Feldman sums in our DFT code (96 atoms): 554 s on 16 vCPUs (AMD EPYC)."]}